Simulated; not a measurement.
{"material": "amorphous Ta₁O₁.₈₂N₀.₄₅ on Ge", "family": "amorphous insulators on silicon, germanium and other cubic channels", "design": {"channel": "Ge", "host": "Ta", "guest": null, "share": 0.3, "nitrogen": 0.2}, "what": "one periodic stack of amorphous Ta₁O₁.₈₂N₀.₄₅ and Ge(001), with two interfaces", "formula": "Ta38Ge88N20O81", "method": "A stack is periodic, with two abrupt interfaces on Ge(001), and has no native oxide, interlayer, hydrogen or fixed charge. The insulator has just enough extra anions to take the electrons of the faces' cut bonds. The insulator was melted and quenched between the faces by the learned potential PET-MAD, with every mass set to 25 u, under restraints that keep the channel whole, its back bonds free of anions, the anions apart and the film unpolarised. Then r²SCAN relaxed it for up to about eight steps at one k-point, with the channel's inner planes held, and lined up the two sides by the potentials at their atoms. The insulator's edges are medians over 6 cells of the glass alone, which PET-MAD quenched and r²SCAN relaxed. They are from PBE0 with 1/ε∞ of exact exchange, in one snapshot of PET-MAD's zero-point and 300 K vibrations. The channel's edges are HSE06's at r²SCAN's lattice, with the valence edge raised as spin–orbit coupling raises r²SCAN's. The code is our DFT code, but for the channel's lattice and spin–orbit shift and the glass's ε∞, which are VASP's.", "check_against_measurements": {"summary": "This method failed its check, against internal photoemission from one group on 12 channels and photoemission from seven groups on silicon. Between channels, a change in the insulator's conduction edge over the channel's valence edge was 0.68 eV off (root mean square), where 0.5 was allowed and predicting no change gives 0.70. A change of insulator was 0.69 eV off for electrons, against 0.64, and 0.87 for holes, against 0.92. Without silica, both were about twice as far off as predicting no change. Against internal photoemission, the conduction edges of insulators other than silica lay 0.5 eV too low on silicon, on average, and 0.5 eV too high on germanium. Barriers for holes were 0.7 eV too high on average, and Al₂O₃'s and HfO₂'s on silicon 0.9 to 2.3 eV too high. Nine of the alloy channels weren't compared, SiGe among them. The channel's gap, which the barrier for electrons subtracts, is unchecked, as are the density, the permittivity and the bonds.", "properties": {}}, "caveats": ["The potential feels no long-range field, and it sets where the ions near the interface end up, and so the interface's dipole. Melting eight pairs again in r²SCAN moved their mean barriers by up to 0.7 eV, and the standard errors leave that out.", "A stack has a gap if r²SCAN gives it over 0.3 eV at its one k-point. The others are averaged in, and the mean is unsound if they are the majority.", "By our own rule, a cell is partly crystallised if its cations' strongest Bragg peak is over half a perfect crystal's. Glassy ones have 0.15 to 0.4 of it, and some lie between.", "The hybrid's gaps of these glasses can miss those of real films by about 2 eV either way. Silica's is 9.9 eV against a measured 8.9 (Afanas'ev and Stesmans, 2000)."], "this_stack": {"electron_barrier_ev": 1.584, "hole_barrier_ev": 1.974, "r2scan_gap_at_one_k_point_ev": 0.782}, "mean_of_all_stacks": {"electron_barrier_ev": 1.227, "hole_barrier_ev": 2.331, "percent_with_a_gap": 100.0}, "partly_crystallised": false, "strongest_bragg_peak_of_the_cations": 0.168, "mean_atom_of_the_channel_faces": {"bonds_to_insulator_anions": 1.938, "bonds_to_insulator_cations": 0.0, "bonds_along_the_face": 0.0, "share_with_under_four_bonds": 0.062}, "largest_force_left_ev_angstrom": 0.681, "quench_ps": 13.8, "structure_from_learned_potential": {"lattice_angstrom": [[11.361, 0.0, 0.0], [0.0, 11.361, 0.0], [0.0, 0.0, 33.56]], "sites_fractional": [["Ge", 0.018, 0.0092, 0.4133], ["Ge", 0.201, 0.2314, 0.4282], ["Ge", 0.9661, 0.4711, 0.4266], ["Ge", 0.2708, 0.7757, 0.4221], ["Ge", 0.4627, 0.9734, 0.4183], ["Ge", 0.7732, 0.26, 0.4236], ["Ge", 0.5459, 0.5294, 0.4207], ["Ge", 0.7306, 0.7575, 0.423], ["Ge", 0.1196, 0.3805, 0.3824], ["Ge", 0.3695, 0.1428, 0.3864], ["Ge", 0.139, 0.8765, 0.3756], ["Ge", 0.3785, 0.6233, 0.3841], ["Ge", 0.6471, 0.3832, 0.3791], ["Ge", 0.8721, 0.1237, 0.3775], ["Ge", 0.6189, 0.8821, 0.3781], ["Ge", 0.8718, 0.6282, 0.3838], ["Ge", 0.9997, 0.2526, 0.3383], ["Ge", 0.2595, 0.0106, 0.338], ["Ge", 0.0018, 0.7492, 0.3399], ["Ge", 0.2517, 0.5014, 0.3407], ["Ge", 0.5055, 0.2574, 0.3416], ["Ge", 0.7478, 0.0011, 0.3372], ["Ge", 0.4968, 0.7468, 0.3387], ["Ge", 0.7579, 0.5097, 0.3364], ["Ge", 0.125, 0.125, 0.2962], ["Ge", 0.375, 0.375, 0.2962], ["Ge", 0.125, 0.625, 0.2962], ["Ge", 0.375, 0.875, 0.2962], ["Ge", 0.625, 0.125, 0.2962], ["Ge", 0.875, 0.375, 0.2962], ["Ge", 0.625, 0.625, 0.2962], ["Ge", 0.875, 0.875, 0.2962], ["Ge", 0.0, 0.0, 0.2539], ["Ge", 0.25, 0.25, 0.2539], ["Ge", 0.0, 0.5, 0.2539], ["Ge", 0.25, 0.75, 0.2539], ["Ge", 0.5, 0.0, 0.2539], ["Ge", 0.75, 0.25, 0.2539], ["Ge", 0.5, 0.5, 0.2539], ["Ge", 0.75, 0.75, 0.2539], ["Ge", 0.125, 0.375, 0.2116], ["Ge", 0.375, 0.125, 0.2116], ["Ge", 0.125, 0.875, 0.2116], ["Ge", 0.375, 0.625, 0.2116], ["Ge", 0.625, 0.375, 0.2116], ["Ge", 0.875, 0.125, 0.2116], ["Ge", 0.625, 0.875, 0.2116], ["Ge", 0.875, 0.625, 0.2116], ["Ge", 0.0, 0.25, 0.1693], ["Ge", 0.25, 0.0, 0.1693], ["Ge", 0.0, 0.75, 0.1693], ["Ge", 0.25, 0.5, 0.1693], ["Ge", 0.5, 0.25, 0.1693], ["Ge", 0.75, 0.0, 0.1693], ["Ge", 0.5, 0.75, 0.1693], ["Ge", 0.75, 0.5, 0.1693], ["Ge", 0.125, 0.125, 0.1269], ["Ge", 0.375, 0.375, 0.1269], ["Ge", 0.125, 0.625, 0.1269], ["Ge", 0.375, 0.875, 0.1269], ["Ge", 0.625, 0.125, 0.1269], ["Ge", 0.875, 0.375, 0.1269], ["Ge", 0.625, 0.625, 0.1269], ["Ge", 0.875, 0.875, 0.1269], ["Ge", 0.0041, 0.9943, 0.0842], ["Ge", 0.2531, 0.2497, 0.0839], ["Ge", 0.0029, 0.5001, 0.0844], ["Ge", 0.2489, 0.7541, 0.0831], ["Ge", 0.4977, 0.9977, 0.0828], ["Ge", 0.7516, 0.248, 0.0874], ["Ge", 0.5018, 0.501, 0.0829], ["Ge", 0.7538, 0.744, 0.0823], ["Ge", 0.1282, 0.3757, 0.0428], ["Ge", 0.3679, 0.1223, 0.0392], ["Ge", 0.1327, 0.885, 0.0374], ["Ge", 0.3737, 0.6278, 0.0415], ["Ge", 0.6347, 0.3708, 0.0441], ["Ge", 0.8752, 0.1229, 0.0473], ["Ge", 0.6277, 0.8706, 0.0415], ["Ge", 0.8857, 0.6218, 0.0385], ["Ge", 0.9951, 0.2479, 0.0058], ["Ge", 0.2061, 0.0515, 0.9917], ["Ge", 0.0341, 0.7315, 0.9967], ["Ge", 0.2405, 0.5123, 0.9993], ["Ge", 0.5326, 0.2203, 0.005], ["Ge", 0.7442, 0.0121, 0.0033], ["Ge", 0.4848, 0.7661, 0.999], ["Ge", 0.7948, 0.4518, 0.0021], ["N", 0.5834, 0.5641, 0.807], ["O", 0.4868, 0.8452, 0.8862], ["Ta", 0.2109, 0.3742, 0.7914], ["N", 0.662, 0.3539, 0.5424], ["O", 0.7708, 0.592, 0.6647], ["Ta", 0.6794, 0.3115, 0.5972], ["O", 0.2112, 0.7482, 0.5311], ["O", 0.9416, 0.2035, 0.9053], ["N", 0.0863, 0.1252, 0.4435], ["O", 0.0525, 0.9535, 0.6647], ["Ta", 0.2383, 0.6241, 0.5639], ["Ta", 0.8848, 0.8829, 0.9139], ["Ta", 0.9936, 0.1117, 0.658], ["O", 0.1491, 0.7078, 0.8401], ["O", 0.0079, 0.7691, 0.9458], ["Ta", 0.6689, 0.6259, 0.9298], ["O", 0.2144, 0.4966, 0.6788], ["O", 0.1729, 0.7036, 0.4555], ["O", 0.8309, 0.8156, 0.8052], ["Ta", 0.4135, 0.2782, 0.612], ["N", 0.2132, 0.1947, 0.7912], ["Ta", 0.4198, 0.5782, 0.8202], ["O", 0.4949, 0.288, 0.9592], ["Ta", 0.8383, 0.2272, 0.7784], ["Ta", 0.7059, 0.052, 0.7082], ["Ta", 0.7317, 0.9629, 0.8184], ["O", 0.5821, 0.0171, 0.8331], ["Ta", 0.6856, 0.4425, 0.8391], ["N", 0.5568, 0.9122, 0.6061], ["O", 0.7693, 0.9126, 0.5462], ["N", 0.3834, 0.6394, 0.5921], ["O", 0.7174, 0.9909, 0.7612], ["O", 0.4251, 0.2634, 0.4978], ["Ta", 0.1995, 0.9358, 0.6942], ["O", 0.9503, 0.9125, 0.4475], ["O", 0.1488, 0.2986, 0.9172], ["O", 0.7206, 0.3325, 0.7988], ["O", 0.7333, 0.3728, 0.6496], ["Ta", 0.5862, 0.3213, 0.4942], ["O", 0.6921, 0.2242, 0.918], ["O", 0.4705, 0.076, 0.9083], ["O", 0.3531, 0.4603, 0.7862], ["O", 0.9825, 0.5684, 0.4679], ["Ta", 0.7108, 0.6809, 0.7916], ["O", 0.9899, 0.6791, 0.7736], ["O", 0.7444, 0.2039, 0.7326], ["O", 0.9669, 0.1467, 0.7461], ["Ta", 0.5238, 0.589, 0.6103], ["Ta", 0.8692, 0.4527, 0.665], ["O", 0.5691, 0.1929, 0.6079], ["O", 0.7751, 0.743, 0.9306], ["O", 0.3071, 0.5028, 0.5253], ["O", 0.7861, 0.9381, 0.8728], ["O", 0.8333, 0.0703, 0.6721], ["Ta", 0.8656, 0.9175, 0.4973], ["Ta", 0.8304, 0.3071, 0.9202], ["O", 0.6156, 0.813, 0.8123], ["Ta", 0.5161, 0.2312, 0.9069], ["O", 0.5353, 0.4588, 0.4675], ["Ta", 0.9992, 0.2253, 0.4858], ["O", 0.0886, 0.5613, 0.5387], ["N", 0.8888, 0.3402, 0.9766], ["N", 0.1594, 0.1458, 0.6818], ["O", 0.8788, 0.4628, 0.7246], ["Ta", 0.0712, 0.6752, 0.4991], ["O", 0.813, 0.4118, 0.8772], ["O", 0.3066, 0.2885, 0.5683], ["O", 0.2988, 0.4636, 0.9538], ["O", 0.6753, 0.8878, 0.6948], ["O", 0.1115, 0.4985, 0.7768], ["O", 0.0142, 0.2923, 0.5384], ["O", 0.9902, 0.5901, 0.6731], ["O", 0.4144, 0.8746, 0.9695], ["O", 0.1651, 0.1109, 0.8617], ["N", 0.961, 0.7676, 0.8734], ["O", 0.6417, 0.5813, 0.8791], ["O", 0.3715, 0.5343, 0.8699], ["O", 0.8164, 0.9565, 0.9611], ["N", 0.1718, 0.2986, 0.4796], ["O", 0.1447, 0.3608, 0.6136], ["Ta", 0.6837, 0.8299, 0.5869], ["O", 0.8248, 0.1096, 0.8169], ["N", 0.6685, 0.22, 0.4606], ["Ta", 0.9899, 0.3104, 0.595], ["O", 0.0241, 0.1345, 0.6051], ["O", 0.5452, 0.6709, 0.6609], ["N", 0.9847, 0.2995, 0.6639], ["N", 0.5206, 0.4188, 0.6091], ["N", 0.9059, 0.3311, 0.4509], ["O", 0.9662, 0.7961, 0.516], ["O", 0.92, 0.4573, 0.6087], ["Ta", 0.4681, 0.0101, 0.6426], ["O", 0.3783, 0.9843, 0.7934], ["Ta", 0.2258, 0.0303, 0.813], ["O", 0.0843, 0.9304, 0.8128], ["O", 0.3725, 0.3015, 0.892], ["Ta", 0.1147, 0.7087, 0.8968], ["O", 0.2463, 0.7948, 0.9145], ["O", 0.7447, 0.8399, 0.469], ["O", 0.1313, 0.5491, 0.9025], ["O", 0.009, 0.9881, 0.9096], ["N", 0.3674, 0.8821, 0.4442], ["O", 0.5626, 0.09, 0.6832], ["Ta", 0.0106, 0.7835, 0.8184], ["O", 0.3707, 0.1109, 0.6136], ["O", 0.6326, 0.6715, 0.5764], ["N", 0.3502, 0.9331, 0.6709], ["O", 0.1488, 0.6601, 0.6114], ["O", 0.5793, 0.3391, 0.8635], ["O", 0.3116, 0.9469, 0.8591], ["N", 0.0812, 0.145, 0.9774], ["Ta", 0.6898, 0.7273, 0.6799], ["Ta", 0.1293, 0.1555, 0.7411], ["Ta", 0.1395, 0.6346, 0.6662], ["Ta", 0.1065, 0.1304, 0.9132], ["O", 0.5393, 0.6688, 0.9609], ["O", 0.9524, 0.3455, 0.7912], ["O", 0.3955, 0.7387, 0.8123], ["O", 0.1694, 0.3282, 0.7301], ["O", 0.7706, 0.7981, 0.6323], ["O", 0.6311, 0.1099, 0.9874], ["O", 0.1915, 0.3911, 0.8448], ["O", 0.732, 0.4874, 0.9531], ["O", 0.8298, 0.2425, 0.5929], ["O", 0.7088, 0.6843, 0.7362], ["Ta", 0.2511, 0.4165, 0.9009], ["N", 0.8158, 0.5578, 0.8092], ["O", 0.6302, 0.6488, 0.4392], ["O", 0.909, 0.0858, 0.4992], ["N", 0.2436, 0.0391, 0.9384], ["O", 0.3375, 0.3053, 0.6592], ["O", 0.1767, 0.7662, 0.6981], ["Ta", 0.4633, 0.8901, 0.8319], ["Ta", 0.3619, 0.925, 0.9178], ["Ta", 0.1653, 0.325, 0.6709], ["O", 0.1404, 0.6234, 0.9836], ["Ta", 0.2934, 0.3435, 0.5165], ["Ta", 0.9432, 0.5118, 0.7728], ["N", 0.1895, 0.9962, 0.7475]]}, "structure_after_r2scan": {"lattice_angstrom": [[11.361, 0.0, 0.0], [0.0, 11.361, 0.0], [0.0, 0.0, 33.56]], "sites_fractional": [["Ge", 0.012, 0.0009, 0.4129], ["Ge", 0.2006, 0.2214, 0.4245], ["Ge", 0.9694, 0.4623, 0.4275], ["Ge", 0.2696, 0.7708, 0.4248], ["Ge", 0.4635, 0.971, 0.4173], ["Ge", 0.7675, 0.2586, 0.4266], ["Ge", 0.5397, 0.5256, 0.419], ["Ge", 0.7275, 0.7469, 0.4226], ["Ge", 0.1166, 0.3732, 0.3814], ["Ge", 0.3727, 0.1383, 0.3856], ["Ge", 0.1384, 0.8706, 0.3768], ["Ge", 0.3744, 0.6214, 0.3845], ["Ge", 0.6477, 0.3807, 0.3798], ["Ge", 0.8637, 0.1187, 0.38], ["Ge", 0.6183, 0.8744, 0.378], ["Ge", 0.8731, 0.6208, 0.3855], ["Ge", 0.9929, 0.2471, 0.3387], ["Ge", 0.2582, 0.0067, 0.3383], ["Ge", 0.0005, 0.7463, 0.3399], ["Ge", 0.2487, 0.4985, 0.3401], ["Ge", 0.5053, 0.2563, 0.3409], ["Ge", 0.7445, 0.9981, 0.337], ["Ge", 0.4941, 0.7434, 0.3381], ["Ge", 0.7568, 0.5083, 0.3365], ["Ge", 0.125, 0.125, 0.2962], ["Ge", 0.375, 0.375, 0.2962], ["Ge", 0.125, 0.625, 0.2962], ["Ge", 0.375, 0.875, 0.2962], ["Ge", 0.625, 0.125, 0.2962], ["Ge", 0.875, 0.375, 0.2962], ["Ge", 0.625, 0.625, 0.2962], ["Ge", 0.875, 0.875, 0.2962], ["Ge", 0.0, 0.0, 0.2539], ["Ge", 0.25, 0.25, 0.2539], ["Ge", 0.0, 0.5, 0.2539], ["Ge", 0.25, 0.75, 0.2539], ["Ge", 0.5, 0.0, 0.2539], ["Ge", 0.75, 0.25, 0.2539], ["Ge", 0.5, 0.5, 0.2539], ["Ge", 0.75, 0.75, 0.2539], ["Ge", 0.125, 0.375, 0.2116], ["Ge", 0.375, 0.125, 0.2116], ["Ge", 0.125, 0.875, 0.2116], ["Ge", 0.375, 0.625, 0.2116], ["Ge", 0.625, 0.375, 0.2116], ["Ge", 0.875, 0.125, 0.2116], ["Ge", 0.625, 0.875, 0.2116], ["Ge", 0.875, 0.625, 0.2116], ["Ge", 0.0, 0.25, 0.1693], ["Ge", 0.25, 0.0, 0.1693], ["Ge", 0.0, 0.75, 0.1693], ["Ge", 0.25, 0.5, 0.1693], ["Ge", 0.5, 0.25, 0.1693], ["Ge", 0.75, 0.0, 0.1693], ["Ge", 0.5, 0.75, 0.1693], ["Ge", 0.75, 0.5, 0.1693], ["Ge", 0.125, 0.125, 0.1269], ["Ge", 0.375, 0.375, 0.1269], ["Ge", 0.125, 0.625, 0.1269], ["Ge", 0.375, 0.875, 0.1269], ["Ge", 0.625, 0.125, 0.1269], ["Ge", 0.875, 0.375, 0.1269], ["Ge", 0.625, 0.625, 0.1269], ["Ge", 0.875, 0.875, 0.1269], ["Ge", 0.0025, 0.9955, 0.0845], ["Ge", 0.2525, 0.2507, 0.0841], ["Ge", 0.0026, 0.5015, 0.0845], ["Ge", 0.2484, 0.7546, 0.0832], ["Ge", 0.4973, 0.9975, 0.0827], ["Ge", 0.7498, 0.2492, 0.0872], ["Ge", 0.5018, 0.502, 0.0833], ["Ge", 0.7522, 0.7447, 0.0828], ["Ge", 0.1277, 0.3771, 0.0427], ["Ge", 0.3674, 0.1233, 0.039], ["Ge", 0.1317, 0.8873, 0.0375], ["Ge", 0.3746, 0.6291, 0.0412], ["Ge", 0.6331, 0.3732, 0.0432], ["Ge", 0.8745, 0.1245, 0.047], ["Ge", 0.6284, 0.8715, 0.0409], ["Ge", 0.8832, 0.6229, 0.0383], ["Ge", 0.9953, 0.2489, 0.0062], ["Ge", 0.2059, 0.053, 0.992], ["Ge", 0.0332, 0.7333, 0.9979], ["Ge", 0.239, 0.5161, 0.9997], ["Ge", 0.5312, 0.2219, 0.0052], ["Ge", 0.7433, 0.0146, 0.003], ["Ge", 0.4865, 0.7655, 0.9986], ["Ge", 0.7951, 0.4525, 0.0023], ["N", 0.5822, 0.5663, 0.8074], ["O", 0.4882, 0.8504, 0.885], ["Ta", 0.2044, 0.3752, 0.7913], ["N", 0.6515, 0.377, 0.5378], ["O", 0.7772, 0.5732, 0.6709], ["Ta", 0.6734, 0.311, 0.588], ["O", 0.206, 0.7089, 0.5425], ["O", 0.9411, 0.2078, 0.907], ["N", 0.0848, 0.1165, 0.4421], ["O", 0.073, 0.9413, 0.659], ["Ta", 0.2039, 0.5827, 0.5766], ["Ta", 0.8827, 0.8854, 0.9133], ["Ta", 0.0088, 0.0984, 0.654], ["O", 0.1483, 0.706, 0.8418], ["O", 0.0069, 0.7739, 0.9469], ["Ta", 0.672, 0.6279, 0.9296], ["O", 0.2286, 0.4936, 0.6809], ["O", 0.1843, 0.7095, 0.4641], ["O", 0.8312, 0.8113, 0.806], ["Ta", 0.4222, 0.2356, 0.6105], ["N", 0.2099, 0.1949, 0.791], ["Ta", 0.4169, 0.5788, 0.8198], ["O", 0.4908, 0.2872, 0.959], ["Ta", 0.8399, 0.2414, 0.7734], ["Ta", 0.7182, 0.0408, 0.7068], ["Ta", 0.7351, 0.9627, 0.8163], ["O", 0.5852, 0.0184, 0.8291], ["Ta", 0.6859, 0.444, 0.8384], ["N", 0.553, 0.8801, 0.6064], ["O", 0.7632, 0.8892, 0.5452], ["N", 0.3558, 0.5919, 0.6021], ["O", 0.726, 0.9641, 0.756], ["O", 0.4039, 0.2637, 0.5062], ["Ta", 0.2043, 0.9241, 0.6962], ["O", 0.9504, 0.9031, 0.4483], ["O", 0.1502, 0.3001, 0.9164], ["O", 0.7196, 0.332, 0.7977], ["O", 0.7381, 0.3439, 0.6465], ["Ta", 0.5591, 0.325, 0.4941], ["O", 0.6907, 0.2313, 0.9192], ["O", 0.468, 0.0785, 0.9075], ["O", 0.3488, 0.4581, 0.7868], ["O", 0.003, 0.5577, 0.4678], ["Ta", 0.7115, 0.6814, 0.7907], ["O", 0.9893, 0.674, 0.7743], ["O", 0.742, 0.1897, 0.7304], ["O", 0.9722, 0.1579, 0.7444], ["Ta", 0.5089, 0.56, 0.6121], ["Ta", 0.8624, 0.4247, 0.6669], ["O", 0.5775, 0.1796, 0.587], ["O", 0.7745, 0.7483, 0.9318], ["O", 0.2712, 0.4647, 0.5365], ["O", 0.7893, 0.9443, 0.8706], ["O", 0.8519, 0.0498, 0.6726], ["Ta", 0.8662, 0.9066, 0.4976], ["Ta", 0.8297, 0.3133, 0.9206], ["O", 0.6165, 0.8139, 0.8122], ["Ta", 0.5149, 0.2332, 0.9068], ["O", 0.507, 0.4558, 0.4651], ["Ta", 0.0081, 0.2146, 0.4849], ["O", 0.0571, 0.5482, 0.545], ["N", 0.8895, 0.3425, 0.9773], ["N", 0.1644, 0.1382, 0.6804], ["O", 0.8606, 0.4036, 0.7281], ["Ta", 0.0757, 0.6633, 0.5041], ["O", 0.8138, 0.4143, 0.8763], ["O", 0.3007, 0.2278, 0.5742], ["O", 0.2971, 0.4652, 0.9541], ["O", 0.6423, 0.8789, 0.6855], ["O", 0.1124, 0.4981, 0.7707], ["O", 0.0659, 0.2813, 0.5389], ["O", 0.9935, 0.5535, 0.6935], ["O", 0.4167, 0.8744, 0.9686], ["O", 0.1642, 0.1114, 0.862], ["N", 0.9593, 0.7673, 0.8743], ["O", 0.651, 0.5845, 0.8784], ["O", 0.3702, 0.5381, 0.8697], ["O", 0.8141, 0.9639, 0.9596], ["N", 0.1745, 0.2889, 0.4743], ["O", 0.1522, 0.3881, 0.6122], ["Ta", 0.6751, 0.7999, 0.5839], ["O", 0.8199, 0.1113, 0.808], ["N", 0.6517, 0.2302, 0.4616], ["Ta", 0.9952, 0.3112, 0.5956], ["O", 0.0279, 0.1338, 0.6011], ["O", 0.5451, 0.6388, 0.663], ["N", 0.9953, 0.286, 0.6588], ["N", 0.5233, 0.3912, 0.6118], ["N", 0.9079, 0.3226, 0.4531], ["O", 0.9679, 0.7862, 0.5163], ["O", 0.9255, 0.4571, 0.6151], ["Ta", 0.4964, 0.9586, 0.6546], ["O", 0.3754, 0.9887, 0.7938], ["Ta", 0.2214, 0.03, 0.8137], ["O", 0.082, 0.9268, 0.8136], ["O", 0.3739, 0.3072, 0.8913], ["Ta", 0.1124, 0.7097, 0.899], ["O", 0.2463, 0.7959, 0.9149], ["O", 0.7458, 0.8302, 0.4683], ["O", 0.1284, 0.55, 0.9041], ["O", 0.008, 0.9902, 0.9098], ["N", 0.3522, 0.8961, 0.4417], ["O", 0.5771, 0.0887, 0.6827], ["Ta", 0.0116, 0.7775, 0.8189], ["O", 0.4127, 0.0805, 0.6278], ["O", 0.6086, 0.6457, 0.5754], ["N", 0.3612, 0.9006, 0.6799], ["O", 0.1185, 0.6473, 0.6225], ["O", 0.5807, 0.341, 0.8626], ["O", 0.3102, 0.9464, 0.8589], ["N", 0.0825, 0.1474, 0.9772], ["Ta", 0.6855, 0.7085, 0.678], ["Ta", 0.1343, 0.1537, 0.7391], ["Ta", 0.1301, 0.6212, 0.6767], ["Ta", 0.105, 0.1318, 0.9139], ["O", 0.5415, 0.6685, 0.9605], ["O", 0.9596, 0.3529, 0.7938], ["O", 0.3958, 0.7401, 0.8115], ["O", 0.1788, 0.3229, 0.7274], ["O", 0.7638, 0.7695, 0.6299], ["O", 0.6273, 0.1099, 0.9881], ["O", 0.1867, 0.3988, 0.8442], ["O", 0.7375, 0.4892, 0.9522], ["O", 0.8405, 0.2661, 0.5814], ["O", 0.7058, 0.6944, 0.7353], ["Ta", 0.2502, 0.42, 0.901], ["N", 0.8154, 0.5535, 0.8036], ["O", 0.6256, 0.6409, 0.4398], ["O", 0.9145, 0.0767, 0.4999], ["N", 0.2436, 0.0398, 0.9386], ["O", 0.3372, 0.2905, 0.6559], ["O", 0.1686, 0.7594, 0.7049], ["Ta", 0.4633, 0.8911, 0.8308], ["Ta", 0.3608, 0.9259, 0.9175], ["Ta", 0.1808, 0.3274, 0.6682], ["O", 0.1405, 0.6281, 0.9836], ["Ta", 0.2534, 0.3099, 0.525], ["Ta", 0.9434, 0.5051, 0.7668], ["N", 0.1842, 0.9923, 0.7483]]}, "definitions": "The barrier for holes is the channel's valence edge less the insulator's, and that for electrons is the insulator's conduction edge less the channel's. By our own rule, the glass's valence edge passes over one filled level for every 20 anions, which in oxides usually puts it 0.2 to 0.7 eV under the highest, and with nitrogen can put it further. Its conduction edge passes over up to as many empty levels that are spread over fewer than ten atoms.", "run_times": ["r²SCAN and HSE06 on the channel's crystal in our DFT code (8 atoms): 44 s on 16 vCPUs (Intel Xeon).", "melt, quench and vibrations of the glass with PET-MAD, 6 runs (98 atoms): 875 to 1,927 s each on 4 vCPUs (AMD EPYC, Intel Xeon).", "r²SCAN relaxation of the glass in our DFT code, 6 runs (98 atoms): 231 to 606 s each on 16 vCPUs (AMD EPYC, Intel Xeon).", "levels of the glass in our DFT code, once with HSE06 and twice with dielectric-dependent PBE0, 6 runs (98 atoms): 158 to 317 s each on 16 vCPUs (AMD EPYC).", "melt and quench of the insulator on the channel with PET-MAD, 10 runs (227 atoms): 676 to 1,811 s each on 16 vCPUs (AMD EPYC, Intel Xeon).", "r²SCAN relaxation of the stack in our DFT code, 10 runs (227 atoms): 217 to 669 s each on 16 vCPUs (AMD EPYC, Intel Xeon)."]}